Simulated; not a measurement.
{"formula": "Sc4InSiC2", "space_group": "P-6m2", "property": "Bader charges", "method": {"name": "r²SCAN, with Bader's analysis of the density", "program": "our DFT code", "known_error": "In our tests on over 100 crystals, our DFT code's and VASP's mean charges of an element differed by 0.01 e in the median, and by about 0.3 e at most, in perchlorates, where our DFT code's match a calculation with all the electrons."}, "notes": ["A Bader charge is not an oxidation state: in a salt it's usually smaller, and in an alloy it also counts how the atoms share the space.", "Our own script averages the atoms' charges, and gives any maximum of the density on a bond between two like atoms of a non-metal or metalloid to those atoms.", "Electrons between the atoms, as in an electride, count as an atom's unless the density has a maximum there."], "structure": {"cell": {"a": 3.324, "c": 14.614}, "sites": [["Sc", "2g", 0, 0, 0.3492], ["Sc", "2h", "1/3", "2/3", 0.1808], ["In", "1a", 0, 0, 0], ["Si", "1d", "1/3", "2/3", 0.5], ["C", "2i", "2/3", "1/3", 0.2632]], "relaxed_in": "r²SCAN", "starting_structure": "a calculated one from the Open Quantum Materials Database"}, "values": {"mean_charges_e": {"Sc": 1.65, "In": -1.0, "Si": -1.2, "C": -2.21}, "mean_basin_volumes_Å3": {"Sc": 10.8, "In": 33.5, "Si": 27.9, "C": 17.6}}, "ground_state": {"method": "r²SCAN", "program": "our DFT code", "energy_above_hull_meV_per_atom": 79, "magnetic_order": "none"}, "run_times": {"this_property": ["Our DFT code, r²SCAN single point with Bader charges (8 atoms, 900 k-points): 34 s on 4 vCPUs (Intel Xeon)."]}}